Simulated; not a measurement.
{"formula": "Y2MgIr4Si3", "space_group": "P-4m2", "property": "relaxed structure and formation energy", "method": {"name": "r²SCAN", "program": "our DFT code", "known_error": "On alloys and other crystals with few anions or none in our tests, it missed measured formation enthalpies by 0.05 eV per atom and volumes by 1.5% on average. Its competing phases and elements may have used any of our builds. Put on one zero, their energies agreed within 0.13 meV per atom in nine of ten, but about one magnetic run in fifty ended in another state."}, "notes": ["A learned potential took the relaxation's first steps, and DFT finished it. No distortion of lower symmetry was looked for, except any that an order of spins or orbitals brings, so the crystal may be unstable against one.", "The values with spin–orbit coupling rest on a further run, with no atom moved. All the others leave it out. In our tests on six compounds, our DFT code and VASP differed by 0.01 eV per atom on average in the coupling's effect on the formation energy.", "The hull is built from a list of measured and predicted phases of these elements, in the same method. Most of those were relaxed by a learned potential and then loosely by DFT, which in a few left the potential's cell as it was.", "In our tests the cohesive energies of 22 transition metals missed by 0.4 eV per atom on average, and a compound carries its elements' errors in proportion.", "The states at the Fermi level are averaged over about 0.1 eV.", "A label such as Ir1 counts that element's sites, in the structure's order.", "The formation energy is relative to hcp Y (ferromagnetic in r²SCAN, unlike the real metal; the moments lower that metal by about 40 meV per Y atom), hcp Mg, fcc Ir and diamond Si.", "Our list of phases has no other structure of this formula, so none was compared."], "structure": {"cell": {"a": 4.073, "c": 10.282}, "sites": [["Y", "2g", 0, 0.5, 0.2559], ["Mg", "1a", 0, 0, 0], ["Ir", "1c", 0.5, 0.5, 0.5], ["Ir", "1d", 0, 0, 0.5], ["Ir", "2g", 0, 0.5, 0.8542], ["Si", "1b", 0.5, 0.5, 0], ["Si", "2g", 0, 0.5, 0.625]], "relaxed_in": "r²SCAN", "before_relaxation": {"source": "a calculated one from the Alexandria database", "space_group": "P-4m2", "cell": {"a": 4.097, "c": 10.351}, "sites": [["Y", "2g", 0, 0.5, 0.2559], ["Mg", "1a", 0, 0, 0], ["Ir", "1c", 0.5, 0.5, 0.5], ["Ir", "1d", 0, 0, 0.5], ["Ir", "2g", 0, 0.5, 0.8541], ["Si", "1b", 0.5, 0.5, 0], ["Si", "2g", 0, 0.5, 0.6256]]}}, "values": {"formation_energy_eV_per_atom": -1.023, "energy_above_hull_meV_per_atom": 23, "cohesive_energy_eV_per_atom": 6.27, "band_gap_eV": 0.0, "states_at_fermi_level_per_eV_per_atom": 0.59, "unenhanced_sommerfeld_coefficient_mJ_per_K2_per_mol_of_atoms": 1.39, "density_g_per_cm3": 10.27, "volume_Å3_per_atom": 17.06, "magnetic_order": "none", "formation_energy_with_spin_orbit_eV_per_atom": -1.008, "band_gap_with_spin_orbit_eV": 0.0, "states_at_fermi_level_with_spin_orbit_per_eV_per_atom": 0.56, "dimensions_of_bonding": 3, "is_polar": false, "nearest_neighbours_Å": {"Ir–Si": 2.36, "Mg–Ir": 2.53, "Y–Ir": 3.09}, "neighbours": {"Y": "8 Ir (4 at 3.09 and 4 at 3.23 Å), 6 Si (4 at 3.13 and 2 at 3.33 Å) and 2 Mg at 3.33 Å [1 more Si at 3.79 Å]", "Mg": "4 Ir at 2.53 Å, 4 Si at 2.88 Å and 4 Y at 3.33 Å [distorted cuboctahedron]", "Ir1 and Ir2": "4 Si at 2.41 Å, 4 Ir at 2.88 Å and 4 Y at 3.23 Å", "Ir3": "3 Si (1 at 2.36 and 2 at 2.53 Å), 2 Mg at 2.53 Å and 4 Y at 3.09 Å", "Si1": "4 Ir at 2.53 Å, 4 Mg at 2.88 Å and 4 Y at 3.33 Å [distorted cuboctahedron]", "Si2": "5 Ir (1 at 2.36 and 4 at 2.41 Å) and 4 Y at 3.13 Å"}, "shortest_distances_of_other_pairs_Å": {"Si–Si": 3.86}, "lowest_mixture_of_other_formulas": [{"formula": "YIr2Si2", "space_group": "I4/mmm", "share_of_atoms": 0.542, "formation_energy_eV_per_atom": -1.175, "structure_is_from": "the Materials Project"}, {"formula": "YIr2Si", "space_group": "I4_1/amd", "share_of_atoms": 0.233, "formation_energy_eV_per_atom": -1.115, "structure_is_by_analogy": true}, {"formula": "Mg3Ir", "space_group": "P6_3cm", "share_of_atoms": 0.133, "formation_energy_eV_per_atom": -0.35, "structure_is_from": "the Materials Project"}, {"formula": "Y4Ir4Si3", "space_group": "C2/c", "share_of_atoms": 0.092, "formation_energy_eV_per_atom": -1.129, "structure_is_by_analogy": true}], "energy_above_that_mixture_meV_per_atom": 23}, "notes_on_the_results": {"notes": ["No lower state came from starting with parallel or opposed spins."]}, "run_times": {"relaxation_and_ground_state": ["The learned potential PET-MAD, first guess at the structure, which DFT may not use (10 atoms): 12 s on 4 vCPUs (AMD EPYC).", "Our DFT code, r²SCAN single point, 10 runs: from 9 s (10 atoms, 196 k-points, light settings) to 47 s (20 atoms, 98 k-points, spin-polarised, light settings) on 4 vCPUs (AMD EPYC), summing to 3.8 min.", "Our DFT code, r²SCAN single point, 2 runs (20 atoms, 108 k-points, spin-polarised, light settings): 21 to 22 s each on 16 vCPUs (AMD EPYC).", "Our DFT code, r²SCAN relaxation (10 atoms, 256 k-points, 5 steps): 11 s on 16 vCPUs (AMD EPYC).", "Our DFT code, r²SCAN single point with band energies (10 atoms, 256 k-points, bands at 148 k-points): 15 s on 16 vCPUs (AMD EPYC).", "Our DFT code, r²SCAN single point with density of states (10 atoms, 147 k-points, 1,176-point k-mesh for the density of states): 21 s on 4 vCPUs (AMD EPYC).", "Our DFT code, r²SCAN+SOC single point with density of states (10 atoms, 147 k-points, 1,176-point k-mesh for the density of states): 26 s on 16 vCPUs (AMD EPYC).", "Together these used 43 vCPU-minutes."]}}